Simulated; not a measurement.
{"material": "amorphous Co₅₉Zr₂₀Fe₁₅B₆", "nominal_atomic_percent": {"B": 6.0, "Co": 59.0, "Fe": 15.0, "Zr": 20.0}, "how_its_cells_were_made": "The learned potential PET-OMat-S 1.0 cooled 4 melts of about 100 atoms (starting temperature 3000 to 3700 K) at 81 to 100 K/ps, with its pressure corrected to DFT's, to 45% of their starting temperature, and then to 300 K in a few ps. VASP, in r²SCAN at one k-point, with collinear spin from a ferromagnetic start, then relaxed each glass's atoms and volume at 0 K. So fast a quench leaves more disorder than a real glass has, and the composition may really crystallise or unmix.", "cell": "Number 2 of 4. One cell's values scatter about the glass's.", "atoms_in_the_cell": {"B": 6, "Co": 60, "Fe": 15, "Zr": 20}, "structure": {"method": "A learned potential's quench, relaxed in r²SCAN by VASP.", "cubic_cell_side_angstrom": 10.946, "positions_angstrom": {"B": [[1.52, 3.12, 5.37], [4.26, 5.22, 3.41], [4.75, 9.96, 0.96], [0.89, 10.29, 0.25], [1.32, 6.02, 3.99], [5.42, 2.47, 1.53]], "Co": [[5.64, 6.8, 2.63], [9.46, 6.58, 5.64], [0.87, 7.94, 3.98], [4.66, 3.29, 3.49], [3.65, 5.3, 1.59], [9.32, 10.5, 5.31], [1.55, 1.4, 0.69], [10.25, 5.77, 1.04], [1.87, 8.41, 0.11], [7.28, 6.26, 9.58], [0.34, 6.69, 10.13], [1.75, 6.76, 5.85], [8.05, 7.8, 2.39], [3.9, 10.78, 5.55], [10.69, 0.7, 10.29], [5.9, 10.14, 9.29], [3.74, 6.15, 7.29], [1.28, 2.23, 9.34], [5.3, 5.15, 8.99], [3.85, 7.98, 1.44], [3.25, 3.81, 8.92], [0.33, 2.83, 6.99], [7.33, 4.13, 8.37], [0.02, 5.9, 7.4], [7.54, 8.5, 8.67], [1.98, 10.7, 9.53], [6.53, 10.53, 5.08], [7.01, 2.12, 2.68], [3.9, 9.14, 10.12], [9.38, 5.22, 9.32], [10.92, 9.11, 9.84], [5.44, 1.69, 5.16], [2.95, 4.78, 4.96], [8.35, 8.79, 6.47], [10.71, 0.3, 1.76], [3.09, 6.78, 3.5], [7.85, 1.59, 4.84], [5.42, 5.78, 4.83], [5.97, 9.28, 6.94], [2.99, 2.08, 4.51], [1.15, 0.87, 5.46], [0.75, 4.5, 9.18], [5.55, 5.98, 0.26], [6.47, 0.35, 0.81], [6.95, 1.26, 9.43], [10.82, 8.43, 6.17], [1.94, 0.61, 3.07], [6.87, 3.73, 4.66], [3.35, 2.36, 1.7], [9.48, 1.51, 6.49], [0.36, 4.71, 5.13], [5.33, 2.76, 8.75], [2.21, 3.74, 0.12], [2.78, 10.39, 1.13], [6.97, 8.25, 4.59], [10.29, 6.18, 3.34], [9.04, 7.5, 10.6], [9.4, 8.35, 4.17], [7.14, 2.26, 6.98], [5.71, 9.13, 2.73]], "Fe": [[5.42, 0.73, 7.41], [8.7, 1.49, 1.05], [6.14, 4.57, 2.32], [4.56, 3.78, 0.06], [5.09, 7.73, 8.62], [1.98, 4.49, 7.1], [9.74, 7.72, 8.3], [7.84, 10.93, 7.49], [0.17, 10.14, 3.88], [7.72, 6.04, 4.03], [1.89, 9.62, 5.78], [2.65, 9.24, 3.22], [1.54, 6.58, 1.68], [3.73, 9.94, 7.85], [7.87, 5.93, 1.04]], "Zr": [[10.41, 1.88, 3.99], [8.99, 4.12, 6.23], [10.6, 3.27, 0.46], [1.78, 8.04, 8.13], [4.19, 1.06, 10.41], [4.31, 8.14, 5.37], [8.64, 10.26, 10.3], [6.5, 8.4, 0.33], [10.91, 10.66, 7.72], [4.74, 0.49, 2.94], [7.19, 3.46, 10.94], [1.61, 3.9, 2.85], [3.07, 6.19, 10.13], [2.77, 1.57, 7.34], [10.54, 8.55, 1.6], [8.85, 3.99, 2.87], [8.12, 10.48, 2.85], [9.33, 2.31, 8.86], [4.89, 3.84, 6.46], [6.93, 6.52, 6.89]]}}, "density": {"method": "The volume that VASP's r²SCAN gave after the learned potential's quench.", "known_error": "Against 31 measured amorphous metals it was 3% high on average, and its root-mean-square error in a change was 9%.", "g_per_cm3": 7.93}}